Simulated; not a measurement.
{"formula": "RhSb2", "space_group": "P2_1/c", "property": "orbital make-up of the electronic states", "method": {"name": "r²SCAN, with Löwdin's projections of the states", "program": "our DFT code", "known_error": "In our tests on 61 crystals, our DFT code and VASP agreed within 0.05 eV on a centre and 1 point on a share nine times in ten, but another choice of orbitals often changes a share by 10 to 60% of itself, and typically moves a centre by 0.1 eV, or by 0.3 for an early metal's d and 0.7 for a metal's p."}, "notes": ["Our DFT code projects the states on free atoms' orbitals, made orthogonal by Löwdin's method, and our own script averages over energy, so counts and shares are approximate.", "A shell's centre is the mean energy of the middle 80% of its filled states, over all its element's atoms, and its marks are the means around their 10% and 90% points. Its count includes its share of the bonds, so a formally empty shell has one too.", "Energies are from the valence-band top, and states are counted down to −12 eV, or −17 for Sb 5s and Sb 5p. A shell may have gaps between its marks, so its centre is a mean and needn't be a level. Weight in a distant band can pull a mark far out, and the centre too.", "The shares of the highest filled and the lowest empty state are means over any states that are degenerate with them. Those within 0.3 eV can differ, since a flatter band nearby can outweigh that state.", "The rest of the states lies in shells that aren't named, such as most elements' outer s, or in no orbital, as between the atoms. Most metals' empty p shells aren't projected on, so their neighbours' counts and shares take in part of that weight.", "These states are calculated without spin–orbit coupling, which would split Sb 5p, and could mix or swap the make-up of the band edges.", "The remaining notes are on the crystal's structure and ground state.", "The ground state's two gaps alone don't show whether spin–orbit coupling has inverted the bands."], "caution": "The crystal's structure or ground state is in some doubt; see the notes after the results.", "values": {"filled_shells": {"Rh 4d": {"electrons_per_atom": 8.4, "centre_eV": -3.06, "lower_mark_eV": -5.1, "upper_mark_eV": -1.6}, "Sb 5s": {"electrons_per_atom": 1.7, "centre_eV": -9.6, "lower_mark_eV": -11.5, "upper_mark_eV": -5.1}, "Sb 5p": {"electrons_per_atom": 3.2, "centre_eV": -3.38, "lower_mark_eV": -6.8, "upper_mark_eV": -1.0}}, "shares_within_0.3_eV_of_the_valence_band_top_percent": {"Sb 5p": 73, "Rh 4d": 16, "Sb 5s": 5, "the rest": 6}, "shares_within_0.3_eV_of_the_conduction_band_bottom_percent": {"Rh 4d": 45, "Sb 5p": 43, "Sb 5s": 9, "the rest": 3}, "shares_of_the_highest_filled_state_percent": {"Sb 5p": 81, "Rh 4d": 10, "Sb 5s": 4, "the rest": 5}, "shares_of_the_lowest_empty_state_percent": {"Rh 4d": 55, "Sb 5p": 36, "Sb 5s": 8, "the rest": 1}}, "structure": {"cell": {"a": 6.661, "b": 6.606, "c": 6.738, "beta": 116.21}, "sites": [["Rh", "4e", 0.2288, -0.0001, 0.2134], ["Sb", "4e", 0.1552, 0.1378, 0.8252], ["Sb", "4e", 0.349, 0.6357, 0.1274]], "relaxed_in": "r²SCAN", "starting_structure": "a measured one from the Crystallography Open Database"}, "ground_state": {"method": "r²SCAN", "program": "our DFT code", "energy_above_hull_meV_per_atom": 0, "magnetic_order": "none"}, "notes_on_the_results": {"notes": ["The remaining notes are on the crystal's structure and ground state.", "In r²SCAN, a gap as narrow as this crystal's is often half the real one, or less."]}, "run_times": {"this_property": ["Our DFT code, r²SCAN single point with density of states (12 atoms, 5×5×5 k-mesh, 810-point k-mesh for the density of states): 88 s on 16 vCPUs (Intel Xeon)."]}}